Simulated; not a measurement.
{"formula": "K4W2OCl10", "space_group": "I4/mmm", "property": "electronic permittivity and Born charges", "method": {"name": "HSE06 perturbation theory, with the ions held, on the structure from r²SCAN+U+rVV10 (U = 3 eV on W), in its magnetic order and averaged over that order's domains", "program": "dft", "known_error": "In our tests of HSE06 on 15 magnetic insulators, beside four in which it gave no value or didn't finish, the electronic permittivity was typically 6% from the measured one, and no crystal's mean error was much over 10%, except in two compounds of Eu, whose values were 20 and 51% too high, but no tested crystal had a moment on a 4d or 5d metal."}, "notes": ["The indices and the reflectance, at normal incidence, hold well below the gap and above the vibrations, and the polarisability is by Clausius and Mossotti's relation. A single permittivity is a mean over directions, and the single index and the reflectance follow from the mean electronic permittivity. The principal indices are listed lowest first, and the birefringence is their spread.", "Tensors have x along a and y in the plane of a and b, and a Born tensor is that of the atom at its site's listed position, with a row for each direction of the field. An element's sites are numbered in the structure's order.", "The structure's stability wasn't tested in HSE06.", "The values leave out spin–orbit coupling.", "The remaining notes are on the crystal's structure and ground state.", "The magnetic orders were compared without spin–orbit coupling, which is strong on W, and can change which is lowest.", "r²SCAN+U+rVV10 can choose the wrong magnetic order, or give one to a crystal that really has none."], "caution": "Some of these results are doubtful; see the notes after them.", "values": {"electronic_permittivity": 3.46, "refractive_index": 1.86, "principal_refractive_indices": [1.698, 1.698, 2.149], "birefringence": 0.451, "reflectance_below_the_gap": 0.091, "electronic_polarisability_Å3_per_formula_unit": 47.0, "electronic_permittivity_tensor": [[2.88, 0, 0], [0, 2.88, 0], [0, 0, 4.62]], "born_charges_e": [{"site": "K1", "mean": 0.98, "tensor": [[0.76, 0, 0], [0, 1.55, 0], [0, 0, 0.64]]}, {"site": "K2", "mean": 1.42, "tensor": [[1.27, 0, 0], [0, 1.27, 0], [0, 0, 1.72]]}, {"site": "W", "mean": 2.0, "tensor": [[3.05, 0, 0], [0, 3.05, 0], [0, 0, -0.11]]}, {"site": "O", "mean": 1.48, "tensor": [[-0.64, 0, 0], [0, -0.64, 0], [0, 0, 5.71]]}, {"site": "Cl1", "mean": -1.46, "tensor": [[-0.65, 0, 0], [0, -0.65, 0], [0, 0, -3.08]]}, {"site": "Cl2", "mean": -0.92, "tensor": [[-1.13, -0.45, -0.02], [-0.45, -1.13, -0.02], [-0.49, -0.49, -0.51]]}]}, "structure": {"cell": {"a": 7.071, "c": 17.477}, "sites": [["K", "4c", 0, 0.5, 0], ["K", "4d", 0, 0.5, 0.25], ["W", "4e", 0, 0, 0.1072], ["O", "2a", 0, 0, 0], ["Cl", "4e", 0, 0, 0.2453], ["Cl", "16m", 0.2429, 0.2429, 0.1127]], "relaxed_in": "r²SCAN+U+rVV10 (U = 3 eV on W)", "starting_structure": "a measured one from the Crystallography Open Database"}, "ground_state": {"method": "r²SCAN+U+rVV10", "program": "dft", "energy_above_hull_meV_per_atom": 0, "magnetic_order": "antiferromagnetic"}, "notes_on_the_results": {"notes": ["Where the gap without exact exchange is narrow or closed, as it is here, HSE06's electronic permittivity can be far off.", "In HSE06, a Born charge on O is over +5 e in one direction, as in very few of our runs. So the electrons may be near an instability, and these values far off.", "The remaining notes are on the crystal's structure and ground state.", "The ground state's band edges weren't searched for again with spin–orbit coupling, so its gap with that may be too wide.", "The gap in r²SCAN+U+rVV10 may be too narrow, but a U on Mo or W can also open a gap in a crystal that is really a metal."]}, "run_times": {"this_property": ["HSE06 single point (34 atoms, 16 k-points, spin-polarised): 3.0 min on 16 vCPUs (Intel Xeon).", "HSE06 DFPT permittivity and Born charges with their ground state (34 atoms, 16 k-points, further k-points of its own for the field's response, spin-polarised): 27 min on 32 vCPUs (Intel Xeon).", "Together these used 15 vCPU-hours."]}}